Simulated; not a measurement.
{"formula": "MgCd4Te5", "space_group": "R3m", "property": "refractive index and optical absorption", "method": {"name": "r²SCAN with spin–orbit coupling, by independent particles, with the shift that would give HSE06's gap without the coupling, and without excitons, local fields or phonons", "program": "dft", "known_error": "In our tests it missed 15 measured gaps of compounds of Tl, Pb or Bi by 0.4 eV on average, mostly too low, and eight refractive indices were 4% too high."}, "notes": ["Each transition is smeared by 0.1 eV, which limits how well an onset is placed.", "The onsets share the error of HSE06's gap. In our tests on 150 semiconductors to which it gave 1 to 4 eV, HSE06 missed the measured gap by 0.3 eV on average, and was up to about 1 eV too narrow in ionic ones.", "The remaining notes are on the crystal's structure and ground state.", "The gap in r²SCAN+rVV10 is typically 20 to 30% too narrow, by our tests.", "With spin–orbit coupling a gap in r²SCAN+rVV10 is usually too narrow, so it needn't be nearer the real one than the gap without."], "caution": "Some of these results are doubtful; see the notes after them.", "structure": {"cell": {"a": 4.601, "c": 56.287}, "sites": [["Mg", "3a", 0, 0, 0], ["Cd", "3a", 0, 0, 0.1998], ["Cd", "3a", 0, 0, 0.3991], ["Cd", "3a", 0, 0, 0.6001], ["Cd", "3a", 0, 0, 0.7995], ["Te", "3a", 0, 0, 0.1496], ["Te", "3a", 0, 0, 0.3488], ["Te", "3a", 0, 0, 0.5499], ["Te", "3a", 0, 0, 0.7493], ["Te", "3a", 0, 0, 0.9504]], "relaxed_in": "r²SCAN+rVV10", "starting_structure": "a calculated one from the Alexandria database"}, "values": {"refractive_index_at_long_wavelengths": 2.59, "electronic_permittivity": 6.73, "refractive_index_at_589_nm": 2.87, "refractive_index_at_589_nm_by_polarisation": {"across c": 2.86, "along c": 2.9}, "birefringence_at_long_wavelengths": 0.009, "birefringence_at_589_nm": 0.038, "abbe_number": null, "onset_of_direct_absorption_at_1_per_μm_eV": 1.64, "onset_above_band_gap_eV": 0.11, "onset_of_direct_absorption_at_10_per_μm_eV": 2.88, "direct_absorption_at_589_nm_per_μm": 3.5, "efficiency_of_an_ideal_solar_cell_0.5_μm_thick_by_direct_absorption_percent": 27.8}, "ground_state": {"method": "r²SCAN+rVV10", "program": "dft", "energy_above_hull_meV_per_atom": 1, "magnetic_order": "none"}, "notes_on_the_results": {"notes": ["Every transition is moved up by 0.34 eV, which without the coupling would make the least direct gap 1.78 eV, as in HSE06. The coupling narrows r²SCAN's least direct gap by 0.26 eV, to 1.18 eV, which the shift makes 1.52 eV. It narrows r²SCAN's band gap by 0.26 eV, and the same change turns the 1.78 eV in HSE06 into 1.52 eV.", "The polarisations' onsets lie close together: their spread, from where one reaches 1 per μm to where all do, is 0.05 eV.", "Up to 9 eV, the mean ε₂, smoothed, has peaks of 15 at 5.1 eV and 8.9 at 6.4 eV.", "Light of 589 nm lies above the direct gap, so the index there is the real part of a complex one, which we haven't tested and which can change fast with the wavelength. The mean index rises by 0.1368 from 656 to 486 nm, for an Abbe number of 13.7, which doesn't count, since the crystal absorbs at or near those wavelengths.", "Sunlight (AM1.5G) offers 28.2 mA/cm² above the band gap of 1.52 eV, of which a film 500 nm thick on a mirror, with no reflection at its front, absorbs 24.7. With only the radiative loss of a perfect absorber with that gap, a film's efficiency would be 27.8%.", "Without the coupling, by the same functional and shift, absorption would reach 1 per μm at 1.85 eV, which is 0.07 eV above its band gap of 1.78 eV; at 589 nm the absorption would be 3.5 per μm and the index 2.91; a film's efficiency would be 25.1%."]}, "run_times": {"this_property": ["r²SCAN single point, 2 runs (10 atoms): 10 s (25 k-points) and 19 s (128 k-points) on 4 vCPUs (AMD EPYC).", "r²SCAN single point with band energies, 2 runs (10 atoms, 25 k-points): 15 s (bands at 7 k-points) and 26 s (bands at 35 k-points) on 4 vCPUs (AMD EPYC).", "HSE06 single point (10 atoms, 49 k-points): 21 s on 16 vCPUs (AMD EPYC).", "r²SCAN+SOC single point with band energies (10 atoms, 25 k-points, with a search for the band edges over many further k-points): 20 s on 16 vCPUs (AMD EPYC).", "r²SCAN+SOC single point with independent-particle optics (10 atoms, 49 k-points, 3,136-point k-mesh for the optics, 120 empty bands): 21 min on 32 vCPUs (AMD EPYC).", "r²SCAN single point with independent-particle optics (10 atoms, 49 k-points, 3,136-point k-mesh for the optics, 60 empty bands): 4.3 min on 16 vCPUs (AMD EPYC).", "r²SCAN single point with independent-particle optics (10 atoms, 64 k-points, 60 empty bands): 4.1 min on 4 vCPUs (AMD EPYC).", "Together these used 13 vCPU-hours."]}}